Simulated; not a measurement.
{"material": "RhPb₂ on ZnO(0001)", "family": "contacts to zinc oxide and gallium oxide", "design": {"semiconductor": "ZnO", "face": "(0001)", "contact": "RhPb2"}, "name": "RhPb₂ on ZnO(0001)", "semiconductor": "ZnO", "semiconductor_face": "(0001)", "contact": "RhPb2", "contact_structure": "relaxed from COD 1524519", "contact_space_group": "I4/mcm", "spin": "none, so any magnetic order is left out", "terminating_element": null, "segregated_element": null, "method": "Periodic cells of alternating semiconductor and contact, each with two interfaces and its own orientation of the contact, which takes the strain. The learned potential PET-MAD chose each cell's endings and arrangement. Our DFT code then relaxed all but the semiconductor's middle in r²SCAN (PAW, 480 eV). A barrier joins r²SCAN's Fermi level to the bulk's HSE06 band edges through the electrostatic potential in that middle, with spin–orbit coupling in the valence edge. It is the named face's, and the interface energy is the mean of that face's and the opposite one's. The interface energy is against the bulk semiconductor and the strained contact, whose strain energy is the learned potential's, at the chemical potentials given, which are in the middle of any range that is left free, and against the pure element for any added atoms. That with no reservoir has each cell at the potentials that favour it least, of those that the two crystals allow. A relaxation has settled once its forces are under 0.12 eV/Å and the next step promises under 0.03 eV, or once they are under 0.35 eV/Å and two steps have gained under 0.03 eV.", "check_against_measurements": {"summary": "This method failed its comparison with measurements on such contacts. Against published electron barriers of 28 contacts on ZnO and β-Ga₂O₃, it was 0.57 eV off (root mean square), and 0.28 eV too low on average. The difference between two contacts was 0.75 eV off, which is worse than the 0.25 eV of predicting none, as it makes barriers vary with the metal far more than measured ones do. Compounds and interface energies are unchecked. That comparison came before the search was made to favour stoichiometric faces, and a rerun of most of its cases was still worse than predicting none. The calculated gaps of ZnO and β-Ga₂O₃ are only 2.50 and 4.19 eV, against a measured 3.35 (as quoted in Allen's thesis, University of Canterbury, 2008) and 4.88 (as quoted by Mock et al., Physical Review B 96, 245205, 2017), so hole barriers are probably too low. So these values are this method's, and aren't known to be a real contact's.", "properties": {}}, "notes": ["on this polar face the barrier is rough, as the potential's slope in the semiconductor's middle is followed in a straight line to the face", "every interface is clean and at 0 K; the search lets the outer 3 to 4 Å of each crystal mix, which for a reactive metal can take up most or all of the contact, as that may be only 11 Å thick", "the search is short and can miss the lowest arrangement, and the barriers have no image lowering or band bending", "the k-mesh is shifted to leave out the zone's centre, so states at a band's very edge aren't sampled; a negative barrier means that the Fermi level lies in the band, and its size is rough", "VASP supplied the band edges' small steps from the k-mesh to the true extrema, and the spin–orbit shift", "in choosing the cells, any more or less O than a stoichiometric face has was priced at whichever end of the semiconductor's range of chemical potentials favours it least", "the search could add or remove outer atoms, so the element that meets the contact needn't be the one that usually ends this face"], "caution": "Some of these results are doubtful; see the notes after them.", "electron_barrier_eV": -0.55, "hole_barrier_eV": 3.05, "hse06_band_gap_eV": 2.5, "interface_energy_J_per_m2": 1.01, "interface_energy_with_no_reservoir_J_per_m2": 1.05, "values_are": "means over the cells", "cells_without_a_result": 0, "barrier_standard_error_eV": 0.14, "barrier_standard_error_is": "from the 0.27 eV by which such a contact's cells usually scatter", "chemical_potentials_against_the_elements_eV": {"Zn": -1.64, "O": -1.64, "Rh": -0.17, "Pb": -0.08}, "cells": [{"contact_face": "(110)", "contact_strains_percent": [2.2, -4.7], "area_angstrom2": 27.3, "formula": "O27Pb11Rh4Zn27", "electron_barrier_eV": -0.52, "hole_barrier_eV": 3.02, "interface_energy_J_per_m2": 0.89, "rough_electron_barrier_at_the_opposite_face_eV": 0.11, "k_mesh": [6, 6, 1], "largest_force_eV_per_angstrom": 0.042, "relaxation_settled": true, "thickest_mixed_layer_angstrom": 0.0, "contact_atoms": 15, "contact_atoms_over_3.6_angstrom_from_the_semiconductors": 12, "structure_from_the_learned_potential": {"lattice_angstrom": [[0.0, 5.61, 0.0], [-4.858, -2.805, 0.0], [-1.572, 0.814, 37.683]], "species": ["Pb", "Pb", "Pb", "Pb", "O", "O", "O", "Zn", "Zn", "Zn", "O", "O", "O", "Zn", "Zn", "Zn", "O", "O", "O", "Zn", "Zn", "Zn", "O", "O", "O", "Zn", "Zn", "Zn", "O", "O", "O", "Zn", "Zn", "Zn", "O", "O", "O", "Zn", "Zn", "Zn", "O", "O", "O", "Zn", "Zn", "Zn", "O", "O", "O", "Zn", "Zn", "Zn", "Zn", "O", "O", "O", "Zn", "Zn", "Pb", "Pb", "Pb", "Rh", "Rh", "Pb", "Pb", "Pb", "Pb", "Rh", "Rh"], "cartesian_positions_angstrom": [[-3.242, 3.743, -16.159], [-1.604, 0.942, -14.749], [-4.883, 0.943, -14.748], [-3.237, -1.861, -12.396], [-3.238, -0.115, -10.8], [-4.755, 2.866, -10.798], [-1.72, 2.865, -10.797], [-3.238, 1.74, -10.113], [-1.503, 4.741, -10.113], [-0.113, 1.936, -10.113], [-3.237, 1.848, -8.157], [-1.598, 4.688, -8.157], [-0.018, 1.883, -8.158], [-1.636, 2.816, -7.508], [-4.84, 2.816, -7.508], [-3.238, -0.019, -7.508], [-3.239, -0.002, -5.543], [0.003, 0.004, -5.544], [-1.622, 2.808, -5.544], [-0.003, 1.872, -4.9], [-1.617, 4.677, -4.9], [-3.239, 1.868, -4.9], [0.0, 1.87, -2.929], [-1.619, 4.675, -2.929], [-3.239, 1.87, -2.929], [-3.239, 0.0, -2.296], [0.0, 0.0, -2.296], [-1.619, 2.805, -2.296], [-3.239, 0.0, -0.316], [0.0, 0.0, -0.316], [-1.619, 2.805, -0.316], [0.0, 1.87, 0.316], [-1.619, 4.675, 0.316], [-3.239, 1.87, 0.316], [0.0, 1.87, 2.296], [-1.619, 4.675, 2.296], [-3.239, 1.87, 2.296], [-3.239, 0.0, 2.929], [0.0, 0.0, 2.929], [-1.619, 2.805, 2.929], [-3.245, -0.005, 4.928], [-0.001, 0.003, 4.926], [-1.616, 2.8, 4.928], [-0.002, 1.866, 5.526], [-1.62, 4.672, 5.504], [-3.241, 1.867, 5.505], [-1.619, 4.673, 7.512], [-3.242, 1.867, 7.512], [-0.001, 1.861, 7.548], [-1.633, 2.808, 8.086], [-3.23, 0.002, 8.086], [-4.86, 2.784, 8.102], [-0.007, 1.862, 10.553], [-1.628, 2.808, 10.108], [-3.241, 0.003, 10.108], [-4.864, 2.785, 10.134], [-3.233, 1.866, 10.767], [-1.64, -0.939, 10.77], [-1.541, 4.554, 13.491], [-3.21, 1.75, 13.492], [-4.808, -1.052, 14.643], [-2.379, 0.359, 15.787], [-2.385, 3.164, 15.789], [-4.811, 1.755, 16.575], [-1.508, 1.755, 18.133], [-3.247, -1.05, 18.136], [-4.809, 1.754, 19.816], [-2.38, 3.156, 20.488], [-2.386, 0.352, 20.489]]}, "structure_relaxed_in_r2scan": {"lattice_angstrom": [[0.0, 5.61, 0.0], [-4.858, -2.805, 0.0], [-1.571, 0.814, 37.678]], "species": ["Pb", "Pb", "Pb", "Pb", "O", "O", "O", "Zn", "Zn", "Zn", "O", "O", "O", "Zn", "Zn", "Zn", "O", "O", "O", "Zn", "Zn", "Zn", "O", "O", "O", "Zn", "Zn", "Zn", "O", "O", "O", "Zn", "Zn", "Zn", "O", "O", "O", "Zn", "Zn", "Zn", "O", "O", "O", "Zn", "Zn", "Zn", "O", "O", "O", "Zn", "Zn", "Zn", "Zn", "O", "O", "O", "Zn", "Zn", "Pb", "Pb", "Pb", "Rh", "Rh", "Pb", "Pb", "Pb", "Pb", "Rh", "Rh"], "cartesian_positions_angstrom": [[-3.241, 3.755, -16.119], [-1.616, 0.962, -14.791], [-4.863, 0.938, -14.788], [-3.241, -1.86, -12.412], [-3.24, -0.12, -10.78], [-4.754, 2.864, -10.771], [-1.726, 2.864, -10.771], [-3.24, 1.739, -10.116], [-1.505, 4.739, -10.117], [-0.117, 1.935, -10.118], [-3.24, 1.846, -8.148], [-1.6, 4.687, -8.15], [-0.021, 1.882, -8.15], [-1.638, 2.815, -7.514], [-4.841, 2.816, -7.514], [-3.24, -0.021, -7.513], [-3.24, -0.004, -5.54], [0.003, 0.003, -5.541], [-1.624, 2.808, -5.541], [-0.004, 1.872, -4.905], [-1.617, 4.677, -4.905], [-3.24, 1.867, -4.905], [0.0, 1.87, -2.929], [-1.619, 4.675, -2.929], [-3.239, 1.87, -2.929], [-3.239, 0.0, -2.296], [0.0, 0.0, -2.296], [-1.619, 2.805, -2.296], [-3.239, 0.0, -0.316], [0.0, 0.0, -0.316], [-1.619, 2.805, -0.316], [0.0, 1.87, 0.316], [-1.619, 4.675, 0.316], [-3.239, 1.87, 0.316], [0.0, 1.87, 2.296], [-1.619, 4.675, 2.296], [-3.239, 1.87, 2.296], [-3.239, 0.0, 2.929], [0.0, 0.0, 2.929], [-1.619, 2.805, 2.929], [-3.244, -0.004, 4.918], [-0.001, 0.001, 4.916], [-1.617, 2.801, 4.919], [-0.001, 1.866, 5.534], [-1.62, 4.674, 5.514], [-3.241, 1.868, 5.515], [-1.618, 4.674, 7.511], [-3.242, 1.867, 7.512], [-0.0, 1.859, 7.539], [-1.63, 2.808, 8.102], [-3.23, 0.002, 8.107], [-4.859, 2.784, 8.126], [-0.003, 1.858, 10.585], [-1.62, 2.806, 10.108], [-3.242, 0.001, 10.116], [-4.86, 2.781, 10.146], [-3.22, 1.865, 10.788], [-1.641, -0.945, 10.792], [-1.536, 4.56, 13.505], [-3.218, 1.772, 13.504], [-4.808, -1.041, 14.63], [-2.385, 0.366, 15.774], [-2.38, 3.169, 15.796], [-4.812, 1.767, 16.562], [-1.506, 1.753, 18.134], [-3.256, -1.029, 18.134], [-4.81, 1.765, 19.797], [-2.378, 3.167, 20.442], [-2.383, 0.361, 20.499]]}}, {"contact_face": "(101)", "contact_strains_percent": [5.9, -0.0], "area_angstrom2": 63.6, "formula": "O63Pb24Rh10Zn63", "electron_barrier_eV": -0.57, "hole_barrier_eV": 3.07, "interface_energy_J_per_m2": 1.01, "rough_electron_barrier_at_the_opposite_face_eV": 0.55, "k_mesh": [6, 2, 1], "largest_force_eV_per_angstrom": 0.055, "relaxation_settled": true, "thickest_mixed_layer_angstrom": 0.0, "contact_atoms": 34, "contact_atoms_over_3.6_angstrom_from_the_semiconductors": 24, "structure_from_the_learned_potential": {"lattice_angstrom": [[0.0, 5.61, 0.0], [-11.336, -2.805, 0.0], [5.485, 3.433, 37.101]], "species": ["Pb", "Pb", "Rh", "Rh", "Pb", "Pb", "Pb", "Pb", "Rh", "Pb", "Pb", "O", "O", "O", "O", "O", "O", "O", "Zn", "Zn", "Zn", "Zn", "Zn", "Zn", "Zn", "O", "O", "O", "O", "O", "O", "O", "Zn", "Zn", "Zn", "Zn", "Zn", "Zn", "Zn", "O", "O", "O", "O", "O", "O", "O", "Zn", "Zn", "Zn", "Zn", "Zn", "Zn", "Zn", "O", "O", "O", "O", "O", "O", "O", "Zn", "Zn", "Zn", "Zn", "Zn", "Zn", "Zn", "O", "O", "O", "O", "O", "O", "O", "Zn", "Zn", "Zn", "Zn", "Zn", "Zn", "Zn", "O", "O", "O", "O", "O", "O", "O", "Zn", "Zn", "Zn", "Zn", "Zn", "Zn", "Zn", "O", "O", "O", "O", "O", "O", "O", "Zn", "Zn", "Zn", "Zn", "Zn", "Zn", "Zn", "Zn", "O", "O", "O", "O", "O", "Zn", "O", "O", "Zn", "Zn", "Zn", "Zn", "Zn", "Zn", "O", "O", "O", "Zn", "O", "Zn", "O", "O", "Zn", "Zn", "Zn", "O", "Zn", "Pb", "Pb", "Pb", "Pb", "Rh", "Pb", "Pb", "Rh", "Rh", "Pb", "Pb", "Pb", "Pb", "Rh", "Rh", "Pb", "Pb", "Pb", "Pb", "Rh", "Rh", "Pb", "Pb"], "cartesian_positions_angstrom": [[-6.972, -0.611, -15.422], [-1.466, 3.736, -15.485], [-0.937, 1.032, -15.246], [-6.128, 2.298, -15.011], [-9.735, 2.564, -14.716], [-3.843, 0.739, -14.744], [-10.257, -0.257, -13.088], [-4.373, 3.457, -13.095], [-1.638, 2.7, -12.938], [-7.39, 1.39, -12.707], [-1.451, -0.061, -12.598], [-8.053, 2.739, -10.831], [-1.629, 2.789, -10.749], [-4.862, 2.87, -10.814], [-9.737, -0.048, -10.759], [-6.495, 0.107, -10.821], [-0.067, 5.561, -10.681], [-3.147, -0.013, -10.734], [-8.061, -0.973, -10.234], [-3.271, 1.858, -10.172], [-9.721, 1.858, -10.187], [-4.86, -0.833, -10.208], [-0.019, 1.832, -10.087], [-6.404, 1.939, -10.008], [-1.656, 4.568, -9.91], [-8.087, -0.945, -8.228], [-9.708, 1.867, -8.193], [-3.249, 1.883, -8.173], [-4.867, -0.909, -8.208], [-0.003, 1.859, -8.12], [-6.461, 1.889, -8.085], [-1.628, 4.654, -7.999], [-9.694, -0.004, -7.552], [-3.277, 0.026, -7.504], [-6.492, -0.013, -7.53], [-11.302, 2.791, -7.49], [-8.115, 2.82, -7.522], [-4.833, 2.853, -7.508], [-1.628, 2.752, -7.458], [-9.707, 0.0, -5.567], [-6.484, 0.001, -5.554], [-8.1, 2.81, -5.548], [-3.251, 0.008, -5.532], [-4.858, 2.817, -5.538], [0.01, -0.002, -5.52], [-1.619, 2.796, -5.499], [0.017, 1.87, -4.902], [-8.098, -0.935, -4.905], [-9.709, 1.86, -4.903], [-4.868, -0.927, -4.898], [-6.479, 1.872, -4.915], [-1.624, 4.681, -4.91], [-3.25, 1.872, -4.893], [0.0, 1.87, -2.929], [-8.097, -0.935, -2.929], [-9.716, 1.87, -2.929], [-4.858, -0.935, -2.929], [-6.478, 1.87, -2.929], [-1.619, 4.675, -2.929], [-3.239, 1.87, -2.929], [-9.716, 0.0, -2.296], [-6.478, 0.0, -2.296], [-8.097, 2.805, -2.296], [-3.239, 0.0, -2.296], [-4.858, 2.805, -2.296], [0.0, 0.0, -2.296], [-1.619, 2.805, -2.296], [-9.716, 0.0, -0.316], [-6.478, 0.0, -0.316], [-8.097, 2.805, -0.316], [-3.239, 0.0, -0.316], [-4.858, 2.805, -0.316], [0.0, 0.0, -0.316], [-1.619, 2.805, -0.316], [0.0, 1.87, 0.316], [-8.097, -0.935, 0.316], [-9.716, 1.87, 0.316], [-4.858, -0.935, 0.316], [-6.478, 1.87, 0.316], [-1.619, 4.675, 0.316], [-3.239, 1.87, 0.316], [0.0, 1.87, 2.296], [-8.097, -0.935, 2.296], [-9.716, 1.87, 2.296], [-4.858, -0.935, 2.296], [-6.478, 1.87, 2.296], [-1.619, 4.675, 2.296], [-3.239, 1.87, 2.296], [-9.716, 0.0, 2.929], [-6.478, 0.0, 2.929], [-8.097, 2.805, 2.929], [-3.239, 0.0, 2.929], [-4.858, 2.805, 2.929], [0.0, 0.0, 2.929], [-1.619, 2.805, 2.929], [-9.715, -0.007, 4.93], [-6.474, -0.006, 4.925], [-8.098, 2.81, 4.919], [-3.247, -0.006, 4.925], [-4.858, 2.814, 4.914], [-0.002, -0.002, 4.924], [-1.617, 2.795, 4.927], [0.001, 1.863, 5.522], [-8.09, -0.937, 5.528], [-9.713, 1.868, 5.501], [-4.863, -0.941, 5.545], [-6.474, 1.87, 5.494], [-1.625, 4.67, 5.502], [-3.251, 1.866, 5.504], [-9.711, 0.009, 8.072], [-6.467, 1.877, 7.482], [-3.267, 1.861, 7.503], [-1.623, 4.662, 7.51], [-4.86, -0.949, 7.557], [-9.71, 1.87, 7.507], [-0.0, 5.575, 8.086], [-8.085, -0.932, 7.542], [-11.335, -0.951, 7.543], [-3.23, 0.004, 8.095], [-1.653, 2.788, 8.065], [-8.075, 2.785, 8.099], [-6.469, 0.038, 8.113], [-4.876, 2.778, 8.156], [-8.073, -0.953, 10.557], [-8.083, 2.782, 10.083], [-3.212, -0.002, 10.112], [-1.65, 2.747, 10.073], [-11.344, -0.97, 10.493], [-11.354, 2.75, 10.125], [-9.683, 1.879, 10.762], [-6.457, 0.084, 10.127], [-4.873, 2.799, 10.162], [-4.866, -0.926, 10.526], [-1.637, 4.62, 10.718], [-3.264, 1.854, 10.861], [-9.73, 0.014, 10.119], [-6.499, 1.931, 11.077], [-7.629, -0.476, 13.194], [-2.077, 3.504, 13.266], [-4.328, 1.113, 13.423], [-9.758, 2.519, 13.492], [-6.917, 2.255, 13.603], [-10.81, -0.211, 14.964], [-5.242, 3.902, 15.076], [-2.896, 2.487, 15.649], [-8.444, -1.699, 15.58], [-2.144, -0.211, 15.865], [-7.688, 1.147, 15.998], [-10.531, 2.659, 17.173], [-4.773, 1.262, 17.385], [-4.043, 4.161, 17.732], [-9.707, -0.076, 17.626], [-1.386, 2.709, 18.021], [-7.048, -1.526, 18.031], [-2.275, -0.02, 19.598], [-8.039, 1.404, 19.423], [-5.447, -0.001, 19.874], [-11.043, 1.358, 19.789], [-4.542, 2.907, 20.282], [-10.205, -1.426, 20.159]]}, "structure_relaxed_in_r2scan": {"lattice_angstrom": [[0.0, 5.61, 0.0], [-11.336, -2.805, 0.0], [5.541, 3.44, 37.095]], "species": ["Pb", "Pb", "Rh", "Rh", "Pb", "Pb", "Pb", "Pb", "Rh", "Pb", "Pb", "O", "O", "O", "O", "O", "O", "O", "Zn", "Zn", "Zn", "Zn", "Zn", "Zn", "Zn", "O", "O", "O", "O", "O", "O", "O", "Zn", "Zn", "Zn", "Zn", "Zn", "Zn", "Zn", "O", "O", "O", "O", "O", "O", "O", "Zn", "Zn", "Zn", "Zn", "Zn", "Zn", "Zn", "O", "O", "O", "O", "O", "O", "O", "Zn", "Zn", "Zn", "Zn", "Zn", "Zn", "Zn", "O", "O", "O", "O", "O", "O", "O", "Zn", "Zn", "Zn", "Zn", "Zn", "Zn", "Zn", "O", "O", "O", "O", "O", "O", "O", "Zn", "Zn", "Zn", "Zn", "Zn", "Zn", "Zn", "O", "O", "O", "O", "O", "O", "O", "Zn", "Zn", "Zn", "Zn", "Zn", "Zn", "Zn", "Zn", "O", "O", "O", "O", "O", "Zn", "O", "O", "Zn", "Zn", "Zn", "Zn", "Zn", "Zn", "O", "O", "O", "Zn", "O", "Zn", "O", "O", "Zn", "Zn", "Zn", "O", "Zn", "Pb", "Pb", "Pb", "Pb", "Rh", "Pb", "Pb", "Rh", "Rh", "Pb", "Pb", "Pb", "Pb", "Rh", "Rh", "Pb", "Pb", "Pb", "Pb", "Rh", "Rh", "Pb", "Pb"], "cartesian_positions_angstrom": [[-7.003, -0.614, -15.4], [-1.468, 3.718, -15.452], [-0.991, 0.99, -15.273], [-6.18, 2.293, -15.113], [-9.76, 2.562, -14.751], [-3.925, 0.66, -14.77], [-10.186, -0.262, -13.043], [-4.341, 3.386, -13.131], [-1.562, 2.72, -12.898], [-7.41, 1.445, -12.721], [-1.45, -0.044, -12.612], [-8.055, 2.75, -10.786], [-1.614, 2.784, -10.708], [-4.853, 2.876, -10.808], [-9.746, -0.045, -10.714], [-6.499, 0.116, -10.803], [-0.07, 5.564, -10.668], [-3.143, -0.013, -10.71], [-8.054, -0.957, -10.232], [-3.268, 1.862, -10.182], [-9.723, 1.866, -10.183], [-4.86, -0.831, -10.224], [-0.019, 1.824, -10.063], [-6.395, 1.942, -10.013], [-1.65, 4.574, -9.914], [-8.086, -0.94, -8.21], [-9.709, 1.869, -8.175], [-3.25, 1.884, -8.165], [-4.868, -0.909, -8.203], [-0.003, 1.858, -8.091], [-6.46, 1.892, -8.078], [-1.628, 4.654, -7.989], [-9.692, -0.001, -7.554], [-3.277, 0.026, -7.516], [-6.488, -0.008, -7.538], [-11.306, 2.788, -7.487], [-8.112, 2.822, -7.53], [-4.832, 2.856, -7.515], [-1.633, 2.755, -7.462], [-9.706, 0.0, -5.558], [-6.482, 0.002, -5.548], [-8.099, 2.81, -5.543], [-3.252, 0.007, -5.531], [-4.857, 2.818, -5.534], [0.01, -0.004, -5.509], [-1.62, 2.794, -5.492], [0.017, 1.871, -4.91], [-8.097, -0.934, -4.913], [-9.707, 1.861, -4.91], [-4.867, -0.926, -4.906], [-6.478, 1.873, -4.924], [-1.626, 4.68, -4.918], [-3.25, 1.871, -4.9], [0.0, 1.87, -2.929], [-8.097, -0.935, -2.929], [-9.716, 1.87, -2.929], [-4.858, -0.935, -2.929], [-6.478, 1.87, -2.929], [-1.619, 4.675, -2.929], [-3.239, 1.87, -2.929], [-9.716, 0.0, -2.296], [-6.478, 0.0, -2.296], [-8.097, 2.805, -2.296], [-3.239, 0.0, -2.296], [-4.858, 2.805, -2.296], [0.0, 0.0, -2.296], [-1.619, 2.805, -2.296], [-9.716, 0.0, -0.316], [-6.478, 0.0, -0.316], [-8.097, 2.805, -0.316], [-3.239, 0.0, -0.316], [-4.858, 2.805, -0.316], [0.0, 0.0, -0.316], [-1.619, 2.805, -0.316], [0.0, 1.87, 0.316], [-8.097, -0.935, 0.316], [-9.716, 1.87, 0.316], [-4.858, -0.935, 0.316], [-6.478, 1.87, 0.316], [-1.619, 4.675, 0.316], [-3.239, 1.87, 0.316], [0.0, 1.87, 2.296], [-8.097, -0.935, 2.296], [-9.716, 1.87, 2.296], [-4.858, -0.935, 2.296], [-6.478, 1.87, 2.296], [-1.619, 4.675, 2.296], [-3.239, 1.87, 2.296], [-9.716, 0.0, 2.929], [-6.478, 0.0, 2.929], [-8.097, 2.805, 2.929], [-3.239, 0.0, 2.929], [-4.858, 2.805, 2.929], [0.0, 0.0, 2.929], [-1.619, 2.805, 2.929], [-9.713, -0.007, 4.919], [-6.472, -0.006, 4.914], [-8.096, 2.81, 4.909], [-3.248, -0.008, 4.914], [-4.857, 2.814, 4.905], [-0.002, -0.003, 4.913], [-1.618, 2.795, 4.916], [0.002, 1.864, 5.531], [-8.088, -0.936, 5.538], [-9.711, 1.87, 5.51], [-4.862, -0.941, 5.559], [-6.472, 1.87, 5.505], [-1.625, 4.67, 5.509], [-3.251, 1.866, 5.513], [-9.706, 0.012, 8.093], [-6.465, 1.876, 7.478], [-3.267, 1.862, 7.495], [-1.622, 4.662, 7.499], [-4.859, -0.948, 7.555], [-9.704, 1.873, 7.498], [0.002, 5.575, 8.1], [-8.081, -0.93, 7.534], [-11.333, -0.949, 7.533], [-3.225, 0.007, 8.116], [-1.653, 2.788, 8.084], [-8.069, 2.789, 8.123], [-6.47, 0.041, 8.139], [-4.874, 2.776, 8.181], [-8.073, -0.948, 10.614], [-8.069, 2.789, 10.092], [-3.207, 0.007, 10.116], [-1.639, 2.749, 10.074], [-11.33, -0.965, 10.506], [-11.352, 2.755, 10.118], [-9.676, 1.893, 10.779], [-6.456, 0.087, 10.135], [-4.869, 2.802, 10.169], [-4.862, -0.919, 10.54], [-1.629, 4.626, 10.734], [-3.251, 1.863, 10.89], [-9.722, 0.024, 10.117], [-6.489, 1.937, 11.09], [-7.652, -0.474, 13.24], [-2.098, 3.532, 13.256], [-4.323, 1.106, 13.438], [-9.822, 2.496, 13.505], [-6.907, 2.309, 13.624], [-10.88, -0.213, 15.016], [-5.22, 3.926, 15.073], [-2.884, 2.471, 15.635], [-8.567, -1.727, 15.587], [-2.162, -0.251, 15.893], [-7.717, 1.16, 15.975], [-10.541, 2.638, 17.202], [-4.771, 1.28, 17.384], [-4.097, 4.152, 17.73], [-9.636, -0.107, 17.687], [-1.408, 2.721, 18.024], [-7.048, -1.516, 17.988], [-2.262, -0.028, 19.567], [-8.023, 1.394, 19.424], [-5.421, -0.055, 19.871], [-11.01, 1.34, 19.757], [-4.54, 2.882, 20.27], [-10.183, -1.428, 20.172]]}}, {"contact_face": "(112)", "contact_strains_percent": [2.2, 0.3], "area_angstrom2": 54.5, "formula": "O54Pb20Rh9Zn54", "electron_barrier_eV": -0.41, "hole_barrier_eV": 2.91, "interface_energy_J_per_m2": 1.19, "rough_electron_barrier_at_the_opposite_face_eV": 0.85, "k_mesh": [6, 4, 1], "largest_force_eV_per_angstrom": 0.102, "relaxation_settled": true, "thickest_mixed_layer_angstrom": 0.0, "contact_atoms": 29, "contact_atoms_over_3.6_angstrom_from_the_semiconductors": 18, "structure_from_the_learned_potential": {"lattice_angstrom": [[0.0, 5.61, 0.0], [-9.716, 0.0, 0.0], [-0.622, 1.128, 36.369]], "species": ["Rh", "Pb", "Pb", "Rh", "Pb", "Pb", "Pb", "Rh", "Pb", "O", "O", "O", "O", "O", "O", "Zn", "Zn", "Zn", "Zn", "Zn", "Zn", "O", "O", "O", "O", "O", "O", "Zn", "Zn", "Zn", "Zn", "Zn", "Zn", "O", "O", "O", "O", "O", "O", "Zn", "Zn", "Zn", "Zn", "Zn", "Zn", "O", "O", "O", "O", "O", "O", "Zn", "Zn", "Zn", "Zn", "Zn", "Zn", "O", "O", "O", "O", "O", "O", "Zn", "Zn", "Zn", "Zn", "Zn", "Zn", "O", "O", "O", "O", "O", "O", "Zn", "Zn", "Zn", "Zn", "Zn", "Zn", "O", "O", "O", "O", "O", "O", "Zn", "Zn", "Zn", "Zn", "Zn", "Zn", "Zn", "O", "O", "O", "Zn", "Zn", "O", "O", "O", "Zn", "Zn", "Zn", "Zn", "O", "O", "Zn", "Zn", "O", "O", "Zn", "O", "O", "Zn", "Zn", "Pb", "Pb", "Pb", "Pb", "Rh", "Rh", "Pb", "Pb", "Rh", "Pb", "Pb", "Rh", "Pb", "Pb", "Rh", "Pb", "Pb", "Rh", "Pb", "Pb"], "cartesian_positions_angstrom": [[-8.39, 4.413, -15.29], [-7.462, 1.706, -15.296], [-4.284, 1.398, -15.094], [-3.452, 4.254, -14.876], [-0.938, 3.062, -13.894], [-5.435, 3.571, -13.018], [-2.335, 0.246, -12.815], [-8.09, 2.916, -12.903], [-8.246, 0.096, -12.626], [-4.878, 2.845, -10.822], [-6.553, 5.571, -10.782], [-8.101, 2.778, -10.75], [-3.225, 0.015, -10.72], [-1.625, 2.803, -10.8], [-9.647, 5.583, -10.714], [-6.456, 1.832, -10.168], [-3.241, 1.95, -10.167], [-4.879, 4.72, -10.138], [-0.057, 1.874, -10.154], [-1.57, 4.604, -10.113], [-8.075, 4.569, -9.948], [-6.472, 1.868, -8.179], [-3.25, 1.886, -8.177], [-4.86, 4.688, -8.17], [-0.001, 1.869, -8.156], [-1.613, 4.678, -8.145], [-8.089, 4.656, -8.031], [-1.625, 2.801, -7.522], [-3.235, 0.018, -7.542], [-0.014, 5.623, -7.493], [-4.862, 2.816, -7.529], [-6.455, 0.018, -7.49], [-8.096, 2.754, -7.483], [-6.47, 0.005, -5.523], [-8.095, 2.796, -5.517], [-3.239, 0.005, -5.558], [-4.858, 2.81, -5.552], [-0.004, 0.002, -5.522], [-1.624, 2.806, -5.544], [-8.096, 4.675, -4.909], [-0.009, 1.872, -4.899], [-4.849, 4.675, -4.906], [-6.468, 1.874, -4.897], [-1.628, 4.674, -4.908], [-3.242, 1.869, -4.91], [-8.097, 4.675, -2.929], [0.0, 1.87, -2.929], [-4.858, 4.675, -2.929], [-6.478, 1.87, -2.929], [-1.619, 4.675, -2.929], [-3.239, 1.87, -2.929], [-6.478, 0.0, -2.296], [-8.097, 2.805, -2.296], [-3.239, 0.0, -2.296], [-4.858, 2.805, -2.296], [0.0, 0.0, -2.296], [-1.619, 2.805, -2.296], [-6.478, 0.0, -0.316], [-8.097, 2.805, -0.316], [-3.239, 0.0, -0.316], [-4.858, 2.805, -0.316], [0.0, 0.0, -0.316], [-1.619, 2.805, -0.316], [-8.097, 4.675, 0.316], [0.0, 1.87, 0.316], [-4.858, 4.675, 0.316], [-6.478, 1.87, 0.316], [-1.619, 4.675, 0.316], [-3.239, 1.87, 0.316], [-8.097, 4.675, 2.296], [0.0, 1.87, 2.296], [-4.858, 4.675, 2.296], [-6.478, 1.87, 2.296], [-1.619, 4.675, 2.296], [-3.239, 1.87, 2.296], [-6.478, 0.0, 2.929], [-8.097, 2.805, 2.929], [-3.239, 0.0, 2.929], [-4.858, 2.805, 2.929], [0.0, 0.0, 2.929], [-1.619, 2.805, 2.929], [-6.478, 0.02, 4.912], [-8.075, 2.8, 4.919], [-3.24, -0.006, 4.931], [-4.882, 2.8, 4.919], [-0.001, -0.006, 4.93], [-1.621, 2.812, 4.933], [-8.077, 4.669, 5.498], [0.018, 1.876, 5.481], [-4.881, 4.669, 5.499], [-6.478, 1.86, 5.586], [-1.621, 4.682, 5.534], [-3.26, 1.875, 5.484], [-1.62, 2.758, 7.993], [-8.054, 4.66, 7.485], [-4.904, 4.659, 7.487], [-1.622, 4.696, 7.579], [-3.326, 0.019, 8.032], [-9.634, 0.021, 8.029], [0.035, 1.892, 7.484], [-3.277, 1.891, 7.489], [-6.478, 1.84, 7.603], [-8.09, 2.833, 8.152], [-4.87, 2.833, 8.155], [-6.48, 5.563, 8.232], [-1.621, 4.69, 10.154], [-9.636, 5.626, 10.027], [-3.33, 5.62, 10.033], [0.0, 1.859, 10.673], [-3.244, 1.858, 10.66], [-8.109, 2.852, 10.171], [-4.851, 2.852, 10.177], [-6.482, 1.872, 10.578], [-6.48, 5.541, 10.219], [-1.622, 2.756, 10.028], [-4.78, 4.657, 11.092], [-8.189, 4.66, 11.084], [-1.64, 5.136, 12.798], [-6.485, 0.503, 13.034], [-9.608, 2.086, 13.609], [-3.429, 2.053, 13.667], [-8.741, 4.764, 13.764], [-4.247, 4.736, 13.808], [-6.511, 3.22, 14.563], [-1.71, 4.441, 15.699], [-9.006, 3.054, 16.203], [-8.131, 0.31, 16.234], [-4.895, 0.252, 16.322], [-4.068, 3.0, 16.309], [-1.668, 1.564, 17.12], [-6.485, 2.964, 17.924], [-4.057, 1.415, 18.858], [-3.286, 4.245, 18.936], [-9.789, 4.327, 18.714], [-8.895, 1.548, 18.697], [-6.5, 0.029, 19.72], [-1.581, 1.44, 20.462]]}, "structure_relaxed_in_r2scan": {"lattice_angstrom": [[0.0, 5.61, 0.0], [-9.716, 0.0, 0.0], [-0.656, 1.115, 36.408]], "species": ["Rh", "Pb", "Pb", "Rh", "Pb", "Pb", "Pb", "Rh", "Pb", "O", "O", "O", "O", "O", "O", "Zn", "Zn", "Zn", "Zn", "Zn", "Zn", "O", "O", "O", "O", "O", "O", "Zn", "Zn", "Zn", "Zn", "Zn", "Zn", "O", "O", "O", "O", "O", "O", "Zn", "Zn", "Zn", "Zn", "Zn", "Zn", "O", "O", "O", "O", "O", "O", "Zn", "Zn", "Zn", "Zn", "Zn", "Zn", "O", "O", "O", "O", "O", "O", "Zn", "Zn", "Zn", "Zn", "Zn", "Zn", "O", "O", "O", "O", "O", "O", "Zn", "Zn", "Zn", "Zn", "Zn", "Zn", "O", "O", "O", "O", "O", "O", "Zn", "Zn", "Zn", "Zn", "Zn", "Zn", "Zn", "O", "O", "O", "Zn", "Zn", "O", "O", "O", "Zn", "Zn", "Zn", "Zn", "O", "O", "Zn", "Zn", "O", "O", "Zn", "O", "O", "Zn", "Zn", "Pb", "Pb", "Pb", "Pb", "Rh", "Rh", "Pb", "Pb", "Rh", "Pb", "Pb", "Rh", "Pb", "Pb", "Rh", "Pb", "Pb", "Rh", "Pb", "Pb"], "cartesian_positions_angstrom": [[-8.382, 4.357, -15.335], [-7.438, 1.686, -15.279], [-4.269, 1.419, -15.114], [-3.565, 4.26, -15.017], [-0.924, 3.112, -13.913], [-5.452, 3.581, -13.021], [-2.434, 0.196, -12.874], [-8.1, 2.872, -12.865], [-8.254, 0.065, -12.613], [-4.882, 2.839, -10.805], [-6.554, 5.569, -10.764], [-8.104, 2.784, -10.703], [-3.229, 0.002, -10.684], [-1.625, 2.807, -10.734], [-9.618, 5.586, -10.688], [-6.457, 1.832, -10.177], [-3.243, 1.935, -10.178], [-4.879, 4.708, -10.131], [-0.056, 1.872, -10.154], [-1.563, 4.628, -10.13], [-8.066, 4.576, -9.924], [-6.474, 1.866, -8.165], [-3.256, 1.883, -8.159], [-4.865, 4.683, -8.148], [-0.0, 1.866, -8.131], [-1.609, 4.682, -8.133], [-8.087, 4.656, -7.999], [-1.629, 2.803, -7.543], [-3.233, 0.015, -7.556], [-0.015, 5.622, -7.494], [-4.863, 2.812, -7.534], [-6.453, 0.02, -7.489], [-8.095, 2.752, -7.486], [-6.469, 0.002, -5.51], [-8.095, 2.791, -5.506], [-3.239, 0.001, -5.552], [-4.858, 2.806, -5.541], [-0.005, -0.001, -5.508], [-1.625, 2.803, -5.542], [-8.096, 4.672, -4.92], [-0.012, 1.871, -4.912], [-4.846, 4.672, -4.917], [-6.468, 1.872, -4.906], [-1.629, 4.67, -4.92], [-3.24, 1.866, -4.924], [-8.097, 4.675, -2.929], [0.0, 1.87, -2.929], [-4.858, 4.675, -2.929], [-6.478, 1.87, -2.929], [-1.619, 4.675, -2.929], [-3.239, 1.87, -2.929], [-6.478, 0.0, -2.296], [-8.097, 2.805, -2.296], [-3.239, 0.0, -2.296], [-4.858, 2.805, -2.296], [0.0, 0.0, -2.296], [-1.619, 2.805, -2.296], [-6.478, 0.0, -0.316], [-8.097, 2.805, -0.316], [-3.239, 0.0, -0.316], [-4.858, 2.805, -0.316], [0.0, 0.0, -0.316], [-1.619, 2.805, -0.316], [-8.097, 4.675, 0.316], [0.0, 1.87, 0.316], [-4.858, 4.675, 0.316], [-6.478, 1.87, 0.316], [-1.619, 4.675, 0.316], [-3.239, 1.87, 0.316], [-8.097, 4.675, 2.296], [0.0, 1.87, 2.296], [-4.858, 4.675, 2.296], [-6.478, 1.87, 2.296], [-1.619, 4.675, 2.296], [-3.239, 1.87, 2.296], [-6.478, 0.0, 2.929], [-8.097, 2.805, 2.929], [-3.239, 0.0, 2.929], [-4.858, 2.805, 2.929], [0.0, 0.0, 2.929], [-1.619, 2.805, 2.929], [-6.475, 0.019, 4.902], [-8.069, 2.797, 4.907], [-3.239, -0.009, 4.915], [-4.879, 2.795, 4.907], [0.006, -0.01, 4.913], [-1.617, 2.807, 4.916], [-8.072, 4.667, 5.514], [0.023, 1.873, 5.496], [-4.878, 4.666, 5.512], [-6.474, 1.858, 5.607], [-1.616, 4.68, 5.542], [-3.255, 1.874, 5.5], [-1.609, 2.764, 8.027], [-8.049, 4.66, 7.482], [-4.896, 4.655, 7.48], [-1.612, 4.694, 7.546], [-3.309, 0.011, 8.058], [-9.633, 0.018, 8.064], [0.043, 1.889, 7.474], [-3.267, 1.889, 7.481], [-6.47, 1.842, 7.601], [-8.088, 2.835, 8.185], [-4.854, 2.833, 8.191], [-6.47, 5.556, 8.261], [-1.609, 4.679, 10.286], [-9.62, 5.628, 10.03], [-3.326, 5.613, 10.024], [0.01, 1.856, 10.719], [-3.218, 1.843, 10.682], [-8.099, 2.849, 10.179], [-4.83, 2.84, 10.191], [-6.47, 1.868, 10.604], [-6.466, 5.53, 10.224], [-1.606, 2.749, 10.027], [-4.763, 4.658, 11.131], [-8.182, 4.663, 11.117], [-1.673, 5.315, 12.815], [-6.5, 0.562, 13.054], [-9.504, 2.071, 13.692], [-3.51, 2.064, 13.767], [-8.734, 4.778, 13.789], [-4.297, 4.759, 13.807], [-6.512, 3.297, 14.72], [-1.693, 4.44, 15.663], [-8.944, 3.035, 16.297], [-8.129, 0.276, 16.334], [-4.888, 0.255, 16.38], [-4.096, 3.006, 16.389], [-1.649, 1.548, 17.123], [-6.507, 2.984, 18.029], [-4.074, 1.438, 18.878], [-3.3, 4.241, 18.891], [-9.865, 4.257, 18.736], [-8.898, 1.486, 18.751], [-6.537, 0.009, 19.73], [-1.613, 1.43, 20.455]]}}, {"contact_face": "(100)", "contact_strains_percent": [-3.7, -4.7], "area_angstrom2": 36.3, "formula": "O36Pb18Rh9Zn36", "electron_barrier_eV": -0.69, "hole_barrier_eV": 3.19, "interface_energy_J_per_m2": 0.96, "rough_electron_barrier_at_the_opposite_face_eV": 0.82, "k_mesh": [6, 4, 1], "largest_force_eV_per_angstrom": 0.111, "relaxation_settled": true, "thickest_mixed_layer_angstrom": 0.0, "contact_atoms": 27, "contact_atoms_over_3.6_angstrom_from_the_semiconductors": 21, "structure_from_the_learned_potential": {"lattice_angstrom": [[0.0, 5.61, 0.0], [-6.478, 0.0, 0.0], [3.131, -1.144, 40.33]], "species": ["Pb", "Pb", "Rh", "Rh", "Pb", "Rh", "Pb", "O", "O", "O", "O", "Zn", "Zn", "Zn", "Zn", "O", "O", "O", "O", "Zn", "Zn", "Zn", "Zn", "O", "O", "O", "O", "Zn", "Zn", "Zn", "Zn", "O", "O", "O", "O", "Zn", "Zn", "Zn", "Zn", "O", "O", "O", "O", "Zn", "Zn", "Zn", "Zn", "O", "O", "O", "O", "Zn", "Zn", "Zn", "Zn", "O", "O", "O", "O", "Zn", "Zn", "Zn", "Zn", "O", "O", "O", "O", "Zn", "Zn", "Zn", "Zn", "O", "O", "Zn", "O", "O", "Zn", "Zn", "Zn", "Pb", "Pb", "Pb", "Pb", "Rh", "Rh", "Pb", "Pb", "Pb", "Pb", "Rh", "Rh", "Pb", "Pb", "Pb", "Pb", "Rh", "Rh", "Pb", "Pb"], "cartesian_positions_angstrom": [[-6.286, 0.052, -15.542], [-4.344, 2.857, -15.18], [-2.064, 4.298, -14.581], [-2.059, 1.42, -14.577], [-3.816, 0.064, -12.945], [-0.069, 0.037, -12.89], [-0.458, 2.858, -12.796], [-0.004, 5.604, -10.75], [-3.27, 5.614, -10.724], [-1.545, 2.798, -10.729], [-4.888, 2.785, -10.751], [-3.237, 1.931, -10.191], [-1.637, 4.68, -10.146], [-4.89, 4.603, -10.106], [-6.412, 1.821, -10.014], [-1.625, 4.679, -8.162], [-3.23, 1.881, -8.182], [-4.866, 4.676, -8.13], [-6.472, 1.857, -8.068], [-4.834, 2.803, -7.504], [-3.243, 0.018, -7.54], [-1.63, 2.812, -7.518], [-0.012, 5.584, -7.484], [-3.239, 0.004, -5.553], [-4.852, 2.806, -5.528], [-0.003, -0.004, -5.514], [-1.622, 2.809, -5.538], [-4.852, 4.676, -4.909], [-0.001, 1.874, -4.913], [-1.63, 4.674, -4.907], [-3.235, 1.866, -4.907], [-4.858, 4.675, -2.929], [0.0, 1.87, -2.929], [-1.619, 4.675, -2.929], [-3.239, 1.87, -2.929], [-3.239, 0.0, -2.296], [-4.858, 2.805, -2.296], [0.0, 0.0, -2.296], [-1.619, 2.805, -2.296], [-3.239, 0.0, -0.316], [-4.858, 2.805, -0.316], [0.0, 0.0, -0.316], [-1.619, 2.805, -0.316], [-4.858, 4.675, 0.316], [0.0, 1.87, 0.316], [-1.619, 4.675, 0.316], [-3.239, 1.87, 0.316], [-4.858, 4.675, 2.296], [0.0, 1.87, 2.296], [-1.619, 4.675, 2.296], [-3.239, 1.87, 2.296], [-3.239, 0.0, 2.929], [-4.858, 2.805, 2.929], [0.0, 0.0, 2.929], [-1.619, 2.805, 2.929], [-3.242, 0.0, 4.932], [-4.86, 2.805, 4.921], [0.0, -0.003, 4.921], [-1.623, 2.805, 4.928], [-4.864, 4.67, 5.516], [0.0, 1.866, 5.505], [-1.618, 4.675, 5.514], [-3.246, 1.872, 5.517], [-1.608, 4.68, 7.526], [-3.256, 1.878, 7.531], [0.004, 1.862, 7.507], [-4.87, 4.662, 7.525], [0.008, 5.62, 8.119], [-4.882, 2.802, 8.128], [-3.247, -0.008, 8.056], [-1.612, 2.797, 8.069], [-1.605, 2.788, 10.075], [-3.257, -0.017, 10.073], [-4.852, 4.672, 10.731], [0.025, 5.635, 10.147], [-4.906, 2.804, 10.162], [-0.038, 1.868, 10.863], [-3.245, 1.867, 10.621], [-1.624, 4.67, 10.624], [-3.187, 1.71, 13.313], [-1.297, 4.52, 13.299], [-4.423, 4.521, 14.134], [-0.039, 1.719, 14.038], [-2.22, 0.326, 15.55], [-2.223, 3.124, 15.549], [0.02, 4.527, 16.608], [-4.486, 1.721, 16.588], [-1.172, 1.72, 17.816], [-3.289, 4.527, 17.816], [-5.474, 3.123, 19.021], [-5.475, 0.323, 19.025], [-3.264, 1.721, 20.114], [-1.194, 4.524, 20.124], [-4.437, 4.525, 21.325], [-0.025, 1.721, 21.379], [-2.234, 0.318, 22.462], [-2.243, 3.125, 22.466], [-0.067, 4.52, 23.601], [-4.361, 1.713, 23.626]]}, "structure_relaxed_in_r2scan": {"lattice_angstrom": [[0.0, 5.61, 0.0], [-6.478, 0.0, 0.0], [3.135, -1.132, 40.301]], "species": ["Pb", "Pb", "Rh", "Rh", "Pb", "Rh", "Pb", "O", "O", "O", "O", "Zn", "Zn", "Zn", "Zn", "O", "O", "O", "O", "Zn", "Zn", "Zn", "Zn", "O", "O", "O", "O", "Zn", "Zn", "Zn", "Zn", "O", "O", "O", "O", "Zn", "Zn", "Zn", "Zn", "O", "O", "O", "O", "Zn", "Zn", "Zn", "Zn", "O", "O", "O", "O", "Zn", "Zn", "Zn", "Zn", "O", "O", "O", "O", "Zn", "Zn", "Zn", "Zn", "O", "O", "O", "O", "Zn", "Zn", "Zn", "Zn", "O", "O", "Zn", "O", "O", "Zn", "Zn", "Zn", "Pb", "Pb", "Pb", "Pb", "Rh", "Rh", "Pb", "Pb", "Pb", "Pb", "Rh", "Rh", "Pb", "Pb", "Pb", "Pb", "Rh", "Rh", "Pb", "Pb"], "cartesian_positions_angstrom": [[-6.253, 0.047, -15.549], [-4.291, 2.853, -15.129], [-2.012, 4.282, -14.619], [-2.005, 1.427, -14.605], [-3.748, 0.054, -12.951], [-0.048, 0.036, -12.907], [-0.369, 2.854, -12.783], [-0.034, 5.611, -10.755], [-3.284, 5.611, -10.72], [-1.543, 2.795, -10.74], [-4.892, 2.789, -10.698], [-3.234, 1.93, -10.195], [-1.651, 4.667, -10.148], [-4.913, 4.623, -10.103], [-6.429, 1.819, -9.998], [-1.63, 4.678, -8.158], [-3.226, 1.88, -8.178], [-4.872, 4.682, -8.122], [-6.476, 1.856, -8.051], [-4.832, 2.805, -7.516], [-3.246, 0.019, -7.541], [-1.632, 2.814, -7.514], [-0.019, 5.584, -7.48], [-3.24, 0.003, -5.548], [-4.851, 2.805, -5.529], [-0.005, -0.006, -5.506], [-1.623, 2.808, -5.529], [-4.852, 4.674, -4.915], [0.002, 1.875, -4.92], [-1.632, 4.675, -4.91], [-3.237, 1.866, -4.912], [-4.858, 4.675, -2.929], [0.0, 1.87, -2.929], [-1.619, 4.675, -2.929], [-3.239, 1.87, -2.929], [-3.239, 0.0, -2.296], [-4.858, 2.805, -2.296], [0.0, 0.0, -2.296], [-1.619, 2.805, -2.296], [-3.239, 0.0, -0.316], [-4.858, 2.805, -0.316], [0.0, 0.0, -0.316], [-1.619, 2.805, -0.316], [-4.858, 4.675, 0.316], [0.0, 1.87, 0.316], [-1.619, 4.675, 0.316], [-3.239, 1.87, 0.316], [-4.858, 4.675, 2.296], [0.0, 1.87, 2.296], [-1.619, 4.675, 2.296], [-3.239, 1.87, 2.296], [-3.239, 0.0, 2.929], [-4.858, 2.805, 2.929], [0.0, 0.0, 2.929], [-1.619, 2.805, 2.929], [-3.247, -0.004, 4.931], [-4.865, 2.803, 4.916], [-0.002, -0.007, 4.917], [-1.628, 2.8, 4.924], [-4.869, 4.665, 5.534], [-0.002, 1.863, 5.514], [-1.619, 4.673, 5.522], [-3.252, 1.871, 5.527], [-1.614, 4.677, 7.519], [-3.272, 1.877, 7.527], [-0.005, 1.854, 7.501], [-4.884, 4.65, 7.534], [-0.005, 5.62, 8.153], [-4.898, 2.786, 8.169], [-3.253, -0.01, 8.07], [-1.62, 2.791, 8.091], [-1.621, 2.776, 10.068], [-3.266, -0.022, 10.066], [-4.857, 4.655, 10.671], [0.011, 5.625, 10.162], [-4.933, 2.774, 10.196], [-0.085, 1.853, 10.941], [-3.248, 1.856, 10.674], [-1.647, 4.65, 10.678], [-3.171, 1.722, 13.353], [-1.308, 4.529, 13.318], [-4.381, 4.53, 14.264], [-0.041, 1.728, 14.071], [-2.184, 0.336, 15.562], [-2.171, 3.13, 15.561], [0.037, 4.538, 16.594], [-4.48, 1.73, 16.535], [-1.146, 1.725, 17.832], [-3.283, 4.534, 17.829], [-5.469, 3.126, 18.955], [-5.46, 0.334, 18.985], [-3.26, 1.731, 20.072], [-1.171, 4.531, 20.107], [-4.424, 4.53, 21.322], [-0.002, 1.728, 21.372], [-2.199, 0.321, 22.416], [-2.207, 3.125, 22.436], [-0.04, 4.531, 23.578], [-4.309, 1.717, 23.566]]}}], "notes_on_the_results": {"notes": ["at electron barriers under 0.37 eV the Fermi level is inside r²SCAN's own conduction band, whose electrons may hold the barrier up", "the search could add or remove atoms at the chemical potentials given, as if from a reservoir, and the interface energy includes what that gained; had the two crystals been their only source, with pure elements left over, the same cells would give 1.05 J/m², or less if those elements reacted in turn"]}, "run_times": ["structure search with the learned potential PET-MAD, 4 runs (69 to 160 atoms): 330 to 876 s each on 16 vCPUs (AMD EPYC).", "r²SCAN relaxation in our DFT code, 4 runs (69 to 160 atoms): 131 to 296 s each on 16 vCPUs (Intel Xeon).", "r²SCAN single point in our DFT code (69 atoms): 231 s on 16 vCPUs (Intel Xeon).", "r²SCAN single point in our DFT code, 3 runs (99 to 160 atoms): 166 to 258 s each on 16 vCPUs (Intel Xeon)."]}